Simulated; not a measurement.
{"formula": "CoIr", "space_group": "Pmmn", "property": "orbital make-up of the electronic states", "method": {"name": "r²SCAN, with Löwdin's projections of the states", "program": "our DFT code", "known_error": "In our tests on 61 crystals, our DFT code and VASP agreed within 0.05 eV on a centre and 1 point on a share nine times in ten, but another choice of orbitals often changes a share by 10 to 60% of itself, and typically moves a centre by 0.1 eV, or by 0.3 for an early metal's d and 0.7 for a metal's p."}, "notes": ["Our DFT code projects the states on free atoms' orbitals, made orthogonal by Löwdin's method, and our own script averages over energy, so counts and shares are approximate.", "A shell's centre is the mean energy of the middle 80% of its filled states, over all its element's atoms, and its marks are the means around their 10% and 90% points. Its count includes its share of the bonds, so a formally empty shell has one too.", "Energies are from the Fermi level, and states are counted down to −12 eV. A shell may have gaps between its marks, so its centre is a mean and needn't be a level. Weight in a distant band can pull a mark far out, and the centre too.", "Densities of states are of both spins, and are converged to about 5%, except beside narrow peaks and in dips. Those at the Fermi level are averaged over about 0.1 eV, so beside a steep edge they take in its tail.", "The rest of the states lies in shells that aren't named, such as most elements' outer s, or in no orbital, as between the atoms. Most metals' empty p shells aren't projected on, so their neighbours' counts and shares take in part of that weight.", "These states are calculated without spin–orbit coupling, which would split Ir 5d.", "The remaining notes are on the crystal's structure and ground state.", "r²SCAN puts the magnetic metals Cr, Fe and Co too low in energy beside many of their compounds, so one that has been made can seem unstable, most of all where that element is among its competing phases.", "r²SCAN can give a metal moments that are too large, or that the real one lacks, and can choose the wrong order."], "caution": "The crystal's structure or ground state is in some doubt; see the notes after the results.", "values": {"filled_shells": {"Co 3d": {"electrons_per_atom": 7.7, "centre_eV": -2.8, "lower_mark_eV": -5.1, "upper_mark_eV": -0.7}, "Ir 5d": {"electrons_per_atom": 7.9, "centre_eV": -3.81, "lower_mark_eV": -6.5, "upper_mark_eV": -0.9}}, "states_at_the_fermi_level_per_eV_per_atom": 1.07, "mean_states_per_eV_per_atom_in_ranges_from_the_fermi_level": {"−1.5 to 0 eV": 1.11, "−0.3 to 0 eV": 1.16, "0 to 0.3 eV": 0.96, "0 to 1.5 eV": 1.12}, "shares_at_the_fermi_level_percent": {"Co 3d": 52, "Ir 5d": 41, "the rest": 7}, "states_at_the_fermi_level_per_eV_per_atom_of_its_element": {"Co 3d": 1.12, "Ir 5d": 0.87}}, "structure": {"origin_choice": 2, "cell": {"a": 2.669, "b": 3.639, "c": 5.231}, "sites": [["Co", "2a", 0.25, 0.25, 0.1161], ["Ir", "2a", 0.25, 0.25, 0.6367]], "relaxed_in": "r²SCAN", "starting_structure": "a calculated one from the Alexandria database"}, "ground_state": {"method": "r²SCAN", "program": "our DFT code", "energy_above_hull_meV_per_atom": 59, "magnetic_order": "antiferromagnetic"}, "notes_on_the_results": {"notes": ["Within 1.5 eV of the Fermi level the density of states, per eV and atom and averaged over about 0.1 eV, is highest (1.67) at +0.95 eV. It stays above half of that from +0.33 to +1.33 eV. Within 1.5 eV of the Fermi level it is lowest (0.41) at the upper end of that range.", "The remaining notes are on the crystal's structure and ground state.", "Another structure of this formula, one from the Materials Project in space group P-6m2, lies 48 meV per atom below the crystal."]}, "run_times": {"this_property": ["Our DFT code, r²SCAN single point with density of states (8 atoms, 520 k-points, 3,024-point k-mesh for the density of states, spin-polarised): 55 s on 16 vCPUs (Intel Xeon)."]}}